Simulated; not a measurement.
{"material": "amorphous Sb₃₉S₃₄Se₂₇", "nominal_atomic_percent": {"S": 34.0, "Sb": 39.0, "Se": 27.0}, "how_its_cells_were_made": "A learned potential (a NEP) cooled 6 melts of about 100 atoms (starting temperature 1200 K) at 0.7 to 2.1 K/ps, under 0.3 GPa, and another, PET-MAD, annealed them. VASP, in r²SCAN+rVV10 without spin, then relaxed each glass's atoms and volume at 0 K. The melts were cooled under a load, which was chosen to bring six trial glasses near their measured densities. So fast a quench leaves more disorder than a real glass has, and the composition may really crystallise or unmix.", "cell": "Number 2 of 6. One cell's values scatter about the glass's.", "atoms_in_the_cell": {"S": 35, "Sb": 40, "Se": 28}, "structure": {"method": "A learned potential's quench, last relaxed in r²SCAN+rVV10 by our DFT code.", "cubic_cell_side_angstrom": 14.304, "positions_angstrom": {"S": [[2.98, 6.04, 12.25], [5.97, 11.45, 8.59], [5.24, 9.14, 14.24], [11.75, 7.22, 13.64], [0.71, 10.43, 3.12], [4.5, 2.81, 12.85], [8.16, 12.65, 0.1], [8.44, 13.26, 10.57], [13.45, 13.21, 8.24], [4.15, 7.13, 9.09], [1.3, 8.47, 7.57], [2.24, 3.92, 0.91], [5.7, 0.31, 7.88], [12.45, 10.88, 5.94], [9.68, 4.61, 7.69], [1.71, 9.57, 14.1], [7.33, 2.48, 10.55], [6.04, 14.14, 2.79], [4.81, 13.62, 13.8], [7.59, 10.04, 11.48], [1.57, 1.07, 13.07], [10.26, 13.25, 4.25], [12.78, 5.06, 6.56], [3.28, 12.9, 4.39], [2.33, 1.07, 6.88], [14.03, 4.31, 12.87], [0.68, 3.01, 4.31], [13.01, 5.07, 1.95], [8.18, 2.61, 4.17], [11.91, 7.21, 9.7], [3.93, 3.0, 9.55], [11.0, 11.65, 12.8], [9.92, 13.27, 7.65], [14.19, 2.0, 10.05], [5.13, 5.18, 0.82]], "Sb": [[11.55, 4.79, 9.44], [14.07, 0.12, 11.62], [2.86, 10.03, 1.96], [6.36, 10.79, 5.44], [10.85, 12.86, 9.99], [11.98, 13.41, 6.15], [13.23, 7.48, 2.42], [3.99, 12.86, 7.94], [4.92, 1.3, 0.97], [1.52, 3.43, 11.25], [10.04, 10.75, 4.15], [8.82, 0.98, 2.5], [5.16, 1.32, 10.91], [1.19, 11.78, 5.11], [2.26, 0.92, 4.34], [13.19, 7.45, 6.13], [0.35, 2.38, 0.55], [2.27, 11.68, 12.23], [6.15, 8.14, 12.2], [11.24, 4.91, 0.19], [6.04, 7.38, 1.52], [1.98, 7.34, 10.24], [10.23, 4.02, 3.79], [9.0, 1.09, 11.7], [9.5, 1.55, 7.62], [9.4, 7.78, 6.83], [2.61, 4.55, 3.97], [6.51, 4.26, 13.34], [13.3, 10.74, 8.32], [0.53, 3.67, 7.04], [13.56, 10.22, 13.77], [4.45, 2.37, 7.17], [3.6, 9.19, 7.79], [11.56, 13.29, 0.33], [7.46, 5.1, 8.68], [9.24, 10.46, 14.14], [5.99, 12.23, 1.24], [1.28, 5.92, 14.05], [5.87, 11.74, 11.0], [10.29, 7.43, 11.62]], "Se": [[11.12, 10.57, 1.69], [9.72, 4.91, 11.38], [1.97, 0.5, 1.79], [2.73, 13.46, 10.17], [6.4, 5.27, 6.29], [7.98, 7.12, 13.75], [7.5, 2.06, 0.25], [0.68, 7.09, 4.31], [3.85, 9.97, 11.15], [4.8, 8.73, 5.46], [8.57, 10.29, 6.74], [10.89, 10.36, 9.38], [12.07, 1.07, 13.0], [11.7, 1.74, 6.24], [0.1, 10.51, 11.29], [2.67, 5.04, 6.59], [0.64, 5.18, 9.46], [11.16, 2.16, 2.14], [8.03, 6.4, 5.01], [11.33, 7.61, 4.2], [9.28, 5.47, 1.84], [14.03, 13.86, 4.38], [7.58, 10.33, 3.16], [10.77, 1.74, 9.86], [4.34, 2.48, 4.03], [14.06, 12.62, 0.3], [7.82, 7.64, 8.84], [3.33, 7.52, 2.37]]}}, "density": {"method": "The volume that VASP's r²SCAN+rVV10 gave after the learned potential's quench.", "known_error": "It was about 4% under the measured density in 32 chalcogenide glasses and films.", "g_per_cm3": 4.65}, "thermal_conductivity": {"method": "Calculated by the harmonic theory of Allen and Feldman, in r²SCAN+rVV10 without spin, by our plane-wave PAW DFT code. That relaxed the cell's atoms again at its volume, to 0.003 eV/Å, and found its force constants by perturbation theory, at 300 eV and Γ. They were interpolated to 4×4×4 wavevectors, with the long-ranged forces of the Born charges. A mode's diffusivity sums its couplings to the others by the heat flux, and we gave that sum's delta function a Gaussian's standard deviation of 0.41 meV, which is four spacings of the lower half of the modes. The modes have Bose–Einstein statistics, and the structure is frozen at every temperature. Anharmonicity, the long free paths of sound waves, any electrons' heat and a film's interfaces are left out.", "known_error": "It usually reads low, and it failed its check on changes. For about 35 chalcogenide glasses and films at room temperature, it gave a median of about 0.75 of the measured value, and 0.6 to 1.15 for eight in ten. Most bulk selenides read about 0.7, as did Ge₂Sb₂Te₅, the best-measured film, while one laboratory's films and two Te-rich glasses mostly read high. It followed the changes among bulk Ge–Ga–Se glasses, but among like tellurides it did worse than assuming none. Other temperatures are unchecked, and many such glasses soften or crystallise below 600 K.", "at_300_k_w_per_m_k": 0.185, "along_x_y_and_z_at_300_k_w_per_m_k": [0.177, 0.178, 0.2], "by_temperature_w_per_m_k": {"100 K": 0.158, "150 K": 0.173, "200 K": 0.179, "250 K": 0.183, "300 K": 0.185, "400 K": 0.187, "500 K": 0.188, "600 K": 0.189}}, "notes_on_the_results": {"remarks": ["1 of the 6 melts showed Bragg peaks at first, and ended amorphous only when cooled again, faster."]}, "run_times": ["r²SCAN+rVV10 relaxation, perturbation theory with a field and Allen–Feldman sums in our DFT code (103 atoms): 951 s on 16 vCPUs (AMD EPYC)."]}